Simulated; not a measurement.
{"formula": "Pr2Sn2O7", "space_group": "Fd-3m", "property": "effective masses", "method": {"name": "r²SCAN without spin–orbit coupling or phonons, as the bare bands' conductivity masses, averaged over each edge's carriers at 300 K", "program": "Our DFT code and BoltzTraP2 26.3.1", "known_error": "We have no test with 4f electrons in the core, and in our tests against HSE06 with spin–orbit coupling, r²SCAN's mean masses were 8% off for the electrons of 12 semiconductors and 13% off for the holes of nine, which were mostly too light."}, "notes": ["The distance to the next band is the least at one k-point, among the states within 0.1 eV of the edge.", "Real 4f levels, which are left out, can lie within the gap, and then take the place of a band edge.", "The remaining notes are on the crystal's structure and ground state.", "Pr is calculated as trivalent, with its 4f electrons held in the core, so their moment and levels are left out. Its PAW file is pslibrary's, regenerated with an added f projector that was set by agreement with VASP.", "Pr's filled 4f level can really lie above the anions' bands, and narrow the gap greatly.", "The gap in r²SCAN is usually too narrow, unless a real 4f level lies inside it.", "The ground state's values with spin–orbit coupling are our DFT code's without it, plus the changes that VASP finds in r²SCAN, since our DFT code can't add it with our PAW files that hold 4f electrons in the core."], "structure": {"origin_choice": 2, "cell": {"a": 10.671}, "sites": [["Pr", "16c", 0, 0, 0], ["Sn", "16d", 0.5, 0.5, 0.5], ["O", "8a", 0.125, 0.125, 0.125], ["O", "48f", 0.4187, 0.125, 0.125]], "relaxed_in": "r²SCAN", "starting_structure": "a calculated one from the Materials Project"}, "values": {"electron_mass_mₑ": 0.35, "electron_density_of_states_mass_mₑ": 0.34, "effective_density_of_conduction_states_at_300_K_per_cm3": 5e+18, "conduction_bottom_at": "Γ", "distance_to_the_next_conduction_band_eV": 1.54, "hole_mass_mₑ": 2.0, "hole_density_of_states_mass_mₑ": 4.5, "effective_density_of_valence_states_at_300_K_per_cm3": 2.4e+20, "valence_top_at": "Γ", "distance_to_the_next_valence_band_eV": 0.0}, "ground_state": {"method": "r²SCAN", "program": "our DFT code", "energy_above_hull_meV_per_atom": 0, "magnetic_order_without_4f_moments": "none"}, "notes_on_the_results": {"notes": ["Three bands meet at the valence top."]}, "run_times": {"this_property": ["Our DFT code, r²SCAN single point with band energies, 2 runs (22 atoms, 3×3×3 k-mesh): 10 s (bands at 16 k-points) and 14 s (bands at 30 k-points) on 4 vCPUs (AMD EPYC).", "Our DFT code, r²SCAN single point with band energies, 4 runs (22 atoms, 3×3×3 k-mesh): from 10 s (bands at 80 k-points) to 32 s (bands at 320 k-points) on 16 vCPUs (AMD EPYC), summing to 84 s.", "BoltzTraP2, band interpolation and Boltzmann transport (22 atoms, 7 bands, 287 irreducible k-points): 14 s on 4 vCPUs (Intel Xeon).", "Together these used 25 vCPU-minutes."]}}